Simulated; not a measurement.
{"material": "amorphous La₀.₅Sc₀.₅O₀.₉₁N₀.₃₉ on GaN", "family": "amorphous insulators on GaN and silicon carbide", "design": {"channel": "GaN", "host": "La", "guest": "Sc", "share": 0.5, "nitrogen": 0.3}, "what": "one periodic stack of amorphous La₀.₅Sc₀.₅O₀.₉₁N₀.₃₉ and GaN(0001), with two interfaces", "formula": "Ga120La23Sc23H18N140O48", "method": "Quenched from the melt with the learned potential PET-MAD, and partly relaxed in r²SCAN with the channel's inner planes held. The barriers use this stack's line-up, HSE06 edges for the channel, and dielectric-dependent PBE0 edges for the vibrating glass. The channel is two mirrored halves, whose backs are capped with hydrogen and face each other across a gap.", "check_against_measurements": {"summary": "Barriers for holes were compared with 18 photoemission values from three groups, mostly of simple oxides on GaN. A change of insulator within one group's values was 0.63 eV off, against 1.03 eV for predicting no change, but among the metal oxides alone it was hardly better than predicting no change. Barriers for electrons failed the same check (1.6 eV off, no better than no change), and oxynitrides, the interface's own dipole and the other properties are unchecked.", "properties": {"barrier for holes": {"bar": "missed, with an error in a change of 0.63 eV, where 0.5 was allowed and predicting no change gives 1.03", "least_change_taken_as_resolved": "0.65 eV"}}, "failed": {"barrier for electrons": "an error in a change of 1.63 eV, against a bar of 0.50 and 1.60 for predicting no change"}}, "known_limit": "Against 12 measured cases on GaN and SiC, ten of this method's conduction edges were within about 0.8 eV, as often high as low. MgO's was about 3 eV too low, and that of an oxide of Al and Ti 1.5 eV too high. So a change in the barrier for electrons between insulators was no better than predicting none.", "caveats": ["By our own rule, a cell is partly crystallised if its cations' strongest Bragg peak is over half a perfect crystal's. Glassy ones have 0.15 to 0.4 of it, and some lie between.", "The hybrid's gaps of these glasses can miss those of real films by about 2 eV either way. Silica's is 9.9 eV against a measured 8.9 (Afanas'ev and Stesmans, 2000), and MgO's barriers on GaN are 2.3 eV for holes and 0.1 for electrons, against a measured 1.2 and 2.8 (Supardan and colleagues, 2019)."], "against_photoemission": "This very pair wasn't compared. In the check's La₂O₃ on GaN, the barrier for holes is 0.97 eV below one group's measured value. Nitrogen moves the valence edge, and this design may miss by another amount.", "quench_ps": 13.8, "partly_crystallised": false, "strongest_bragg_peak_of_the_cations": 0.36, "barriers_ev": {"electrons": 0.955, "holes": -0.504}, "r2scan_gap_at_one_k_point_ev": 1.426, "largest_force_left_ev_angstrom": 0.245, "structure_from_learned_potential": {"lattice_angstrom": [[9.567, 5.524, 0.0], [-9.567, 5.524, 0.0], [0.0, 0.0, 47.614]], "sites_fractional": [["Ga", 0.9997, 0.4979, 0.5814], ["Ga", 0.1729, 0.8278, 0.5887], ["Ga", 0.0158, 0.006, 0.5898], ["Ga", 0.1682, 0.3422, 0.5899], ["Ga", 0.3566, 0.6811, 0.5905], ["Ga", 0.3062, 0.1522, 0.589], ["Ga", 0.5015, 0.4861, 0.5939], ["Ga", 0.642, 0.8234, 0.5926], ["Ga", 0.4973, 0.0152, 0.5906], ["Ga", 0.6586, 0.3267, 0.5837], ["Ga", 0.8308, 0.6704, 0.5912], ["Ga", 0.8316, 0.156, 0.5927], ["N", 0.1732, 0.6602, 0.5755], ["N", 0.3266, 0.9994, 0.5746], ["N", 0.161, 0.1774, 0.5729], ["N", 0.3413, 0.5041, 0.5778], ["N", 0.5006, 0.8515, 0.5737], ["N", 0.4887, 0.3199, 0.5756], ["N", 0.6606, 0.6618, 0.5782], ["N", 0.8307, 0.987, 0.5787], ["N", 0.6735, 0.1686, 0.5757], ["N", 0.8295, 0.4999, 0.5771], ["N", 0.0027, 0.8301, 0.5771], ["N", 0.9944, 0.3278, 0.5761], ["Ga", 0.1705, 0.6683, 0.5339], ["Ga", 0.3337, 0.0005, 0.5344], ["Ga", 0.1661, 0.1679, 0.5334], ["Ga", 0.3348, 0.5006, 0.5359], ["Ga", 0.5007, 0.8358, 0.5341], ["Ga", 0.4964, 0.3322, 0.5343], ["Ga", 0.6648, 0.6664, 0.5363], ["Ga", 0.8325, 0.997, 0.5364], ["Ga", 0.6674, 0.1644, 0.5344], ["Ga", 0.832, 0.5011, 0.5335], ["Ga", 0.0006, 0.8336, 0.5353], ["Ga", 0.9994, 0.3294, 0.5343], ["N", 0.0, 0.5, 0.5213], ["N", 0.1667, 0.8333, 0.5213], ["N", 0.0, 0.0, 0.5213], ["N", 0.1667, 0.3333, 0.5213], ["N", 0.3333, 0.6667, 0.5213], ["N", 0.3333, 0.1667, 0.5213], ["N", 0.5, 0.5, 0.5213], ["N", 0.6667, 0.8333, 0.5213], ["N", 0.5, 0.0, 0.5213], ["N", 0.6667, 0.3333, 0.5213], ["N", 0.8333, 0.6667, 0.5213], ["N", 0.8333, 0.1667, 0.5213], ["Ga", 0.0, 0.5, 0.4802], ["Ga", 0.1667, 0.8333, 0.4802], ["Ga", 0.0, 0.0, 0.4802], ["Ga", 0.1667, 0.3333, 0.4802], ["Ga", 0.3333, 0.6667, 0.4802], ["Ga", 0.3333, 0.1667, 0.4802], ["Ga", 0.5, 0.5, 0.4802], ["Ga", 0.6667, 0.8333, 0.4802], ["Ga", 0.5, 0.0, 0.4802], ["Ga", 0.6667, 0.3333, 0.4802], ["Ga", 0.8333, 0.6667, 0.4802], ["Ga", 0.8333, 0.1667, 0.4802], ["N", 0.1667, 0.6667, 0.4667], ["N", 0.3333, 1.0, 0.4667], ["N", 0.1667, 0.1667, 0.4667], ["N", 0.3333, 0.5, 0.4667], ["N", 0.5, 0.8333, 0.4667], ["N", 0.5, 0.3333, 0.4667], ["N", 0.6667, 0.6667, 0.4667], ["N", 0.8333, 1.0, 0.4667], ["N", 0.6667, 0.1667, 0.4667], ["N", 0.8333, 0.5, 0.4667], ["N", 0.0, 0.8333, 0.4667], ["N", 1.0, 0.3333, 0.4667], ["Ga", 0.1667, 0.6667, 0.4256], ["Ga", 0.3333, 1.0, 0.4256], ["Ga", 0.1667, 0.1667, 0.4256], ["Ga", 0.3333, 0.5, 0.4256], ["Ga", 0.5, 0.8333, 0.4256], ["Ga", 0.5, 0.3333, 0.4256], ["Ga", 0.6667, 0.6667, 0.4256], ["Ga", 0.8333, 1.0, 0.4256], ["Ga", 0.6667, 0.1667, 0.4256], ["Ga", 0.8333, 0.5, 0.4256], ["Ga", 0.0, 0.8333, 0.4256], ["Ga", 1.0, 0.3333, 0.4256], ["N", 0.0, 0.5, 0.4122], ["N", 0.1667, 0.8333, 0.4122], ["N", 0.0, 0.0, 0.4122], ["N", 0.1667, 0.3333, 0.4122], ["N", 0.3333, 0.6667, 0.4122], ["N", 0.3333, 0.1667, 0.4122], ["N", 0.5, 0.5, 0.4122], ["N", 0.6667, 0.8333, 0.4122], ["N", 0.5, 0.0, 0.4122], ["N", 0.6667, 0.3333, 0.4122], ["N", 0.8333, 0.6667, 0.4122], ["N", 0.8333, 0.1667, 0.4122], ["Ga", 0.0, 0.5, 0.3711], ["Ga", 0.1667, 0.8333, 0.3711], ["Ga", 0.0, 0.0, 0.3711], ["Ga", 0.1667, 0.3333, 0.3711], ["Ga", 0.3333, 0.6667, 0.3711], ["Ga", 0.3333, 0.1667, 0.3711], ["Ga", 0.5, 0.5, 0.3711], ["Ga", 0.6667, 0.8333, 0.3711], ["Ga", 0.5, 0.0, 0.3711], ["Ga", 0.6667, 0.3333, 0.3711], ["Ga", 0.8333, 0.6667, 0.3711], ["Ga", 0.8333, 0.1667, 0.3711], ["N", 0.1667, 0.6667, 0.3576], ["N", 0.3333, 1.0, 0.3576], ["N", 0.1667, 0.1667, 0.3576], ["N", 0.3333, 0.5, 0.3576], ["N", 0.5, 0.8333, 0.3576], ["N", 0.5, 0.3333, 0.3576], ["N", 0.6667, 0.6667, 0.3576], ["N", 0.8333, 1.0, 0.3576], ["N", 0.6667, 0.1667, 0.3576], ["N", 0.8333, 0.5, 0.3576], ["N", 0.0, 0.8333, 0.3576], ["N", 1.0, 0.3333, 0.3576], ["H", 0.3333, 1.0, 0.3362], ["H", 0.1667, 0.1667, 0.3362], ["H", 0.3333, 0.5, 0.3362], ["H", 0.5, 0.8333, 0.3362], ["H", 0.6667, 0.6667, 0.3362], ["H", 0.6667, 0.1667, 0.3362], ["H", 0.8333, 0.5, 0.3362], ["H", 0.0, 0.8333, 0.3362], ["H", 1.0, 0.3333, 0.3362], ["Ga", 0.9923, 0.5194, 0.9994], ["Ga", 0.1633, 0.8366, 0.0114], ["Ga", 0.9966, 0.0006, 0.9994], ["Ga", 0.1811, 0.3308, 0.0012], ["Ga", 0.3299, 0.6624, 0.0006], ["Ga", 0.3258, 0.1603, 0.9996], ["Ga", 0.507, 0.5142, 0.002], ["Ga", 0.6717, 0.8359, 0.9951], ["Ga", 0.4978, 0.992, 0.0009], ["Ga", 0.6535, 0.3306, 0.9974], ["Ga", 0.8459, 0.6583, 0.999], ["Ga", 0.8405, 0.1827, 0.9974], ["N", 0.1669, 0.6697, 0.0149], ["N", 0.3357, 0.0015, 0.0151], ["N", 0.1622, 0.1578, 0.015], ["N", 0.3366, 0.504, 0.0152], ["N", 0.5025, 0.8271, 0.0124], ["N", 0.4905, 0.3334, 0.0127], ["N", 0.6831, 0.6765, 0.0119], ["N", 0.8323, 0.008, 0.0108], ["N", 0.6643, 0.1665, 0.0113], ["N", 0.8186, 0.4859, 0.0155], ["N", 0.9953, 0.8354, 0.0149], ["N", 0.0111, 0.3495, 0.0107], ["Ga", 0.1668, 0.6637, 0.0562], ["Ga", 0.3367, 0.0034, 0.0562], ["Ga", 0.1661, 0.1652, 0.0552], ["Ga", 0.3337, 0.5002, 0.0554], ["Ga", 0.5013, 0.8321, 0.0539], ["Ga", 0.4995, 0.3336, 0.0541], ["Ga", 0.6697, 0.6693, 0.0537], ["Ga", 0.8323, 0.0011, 0.0531], ["Ga", 0.6677, 0.1681, 0.0535], ["Ga", 0.8309, 0.4978, 0.0553], ["Ga", 0.9958, 0.8336, 0.0561], ["Ga", 0.0015, 0.3355, 0.0533], ["N", 0.0, 0.5, 0.068], ["N", 0.1667, 0.8333, 0.068], ["N", 0.0, 0.0, 0.068], ["N", 0.1667, 0.3333, 0.068], ["N", 0.3333, 0.6667, 0.068], ["N", 0.3333, 0.1667, 0.068], ["N", 0.5, 0.5, 0.068], ["N", 0.6667, 0.8333, 0.068], ["N", 0.5, 0.0, 0.068], ["N", 0.6667, 0.3333, 0.068], ["N", 0.8333, 0.6667, 0.068], ["N", 0.8333, 0.1667, 0.068], ["Ga", 0.0, 0.5, 0.1091], ["Ga", 0.1667, 0.8333, 0.1091], ["Ga", 0.0, 0.0, 0.1091], ["Ga", 0.1667, 0.3333, 0.1091], ["Ga", 0.3333, 0.6667, 0.1091], ["Ga", 0.3333, 0.1667, 0.1091], ["Ga", 0.5, 0.5, 0.1091], ["Ga", 0.6667, 0.8333, 0.1091], ["Ga", 0.5, 0.0, 0.1091], ["Ga", 0.6667, 0.3333, 0.1091], ["Ga", 0.8333, 0.6667, 0.1091], ["Ga", 0.8333, 0.1667, 0.1091], ["N", 0.1667, 0.6667, 0.1225], ["N", 0.3333, 1.0, 0.1225], ["N", 0.1667, 0.1667, 0.1225], ["N", 0.3333, 0.5, 0.1225], ["N", 0.5, 0.8333, 0.1225], ["N", 0.5, 0.3333, 0.1225], ["N", 0.6667, 0.6667, 0.1225], ["N", 0.8333, 1.0, 0.1225], ["N", 0.6667, 0.1667, 0.1225], ["N", 0.8333, 0.5, 0.1225], ["N", 0.0, 0.8333, 0.1225], ["N", 1.0, 0.3333, 0.1225], ["Ga", 0.1667, 0.6667, 0.1636], ["Ga", 0.3333, 1.0, 0.1636], ["Ga", 0.1667, 0.1667, 0.1636], ["Ga", 0.3333, 0.5, 0.1636], ["Ga", 0.5, 0.8333, 0.1636], ["Ga", 0.5, 0.3333, 0.1636], ["Ga", 0.6667, 0.6667, 0.1636], ["Ga", 0.8333, 1.0, 0.1636], ["Ga", 0.6667, 0.1667, 0.1636], ["Ga", 0.8333, 0.5, 0.1636], ["Ga", 0.0, 0.8333, 0.1636], ["Ga", 1.0, 0.3333, 0.1636], ["N", 0.0, 0.5, 0.1771], ["N", 0.1667, 0.8333, 0.1771], ["N", 0.0, 0.0, 0.1771], ["N", 0.1667, 0.3333, 0.1771], ["N", 0.3333, 0.6667, 0.1771], ["N", 0.3333, 0.1667, 0.1771], ["N", 0.5, 0.5, 0.1771], ["N", 0.6667, 0.8333, 0.1771], ["N", 0.5, 0.0, 0.1771], ["N", 0.6667, 0.3333, 0.1771], ["N", 0.8333, 0.6667, 0.1771], ["N", 0.8333, 0.1667, 0.1771], ["Ga", 0.0, 0.5, 0.2182], ["Ga", 0.1667, 0.8333, 0.2182], ["Ga", 0.0, 0.0, 0.2182], ["Ga", 0.1667, 0.3333, 0.2182], ["Ga", 0.3333, 0.6667, 0.2182], ["Ga", 0.3333, 0.1667, 0.2182], ["Ga", 0.5, 0.5, 0.2182], ["Ga", 0.6667, 0.8333, 0.2182], ["Ga", 0.5, 0.0, 0.2182], ["Ga", 0.6667, 0.3333, 0.2182], ["Ga", 0.8333, 0.6667, 0.2182], ["Ga", 0.8333, 0.1667, 0.2182], ["N", 0.1667, 0.6667, 0.2316], ["N", 0.3333, 1.0, 0.2316], ["N", 0.1667, 0.1667, 0.2316], ["N", 0.3333, 0.5, 0.2316], ["N", 0.5, 0.8333, 0.2316], ["N", 0.5, 0.3333, 0.2316], ["N", 0.6667, 0.6667, 0.2316], ["N", 0.8333, 1.0, 0.2316], ["N", 0.6667, 0.1667, 0.2316], ["N", 0.8333, 0.5, 0.2316], ["N", 0.0, 0.8333, 0.2316], ["N", 1.0, 0.3333, 0.2316], ["H", 0.3333, 1.0, 0.2531], ["H", 0.1667, 0.1667, 0.2531], ["H", 0.3333, 0.5, 0.2531], ["H", 0.5, 0.8333, 0.2531], ["H", 0.6667, 0.6667, 0.2531], ["H", 0.6667, 0.1667, 0.2531], ["H", 0.8333, 0.5, 0.2531], ["H", 0.0, 0.8333, 0.2531], ["H", 1.0, 0.3333, 0.2531], ["N", 0.9535, 0.6291, 0.9675], ["La", 0.8903, 0.5316, 0.7345], ["La", 0.981, 0.0377, 0.8384], ["O", 0.284, 0.6403, 0.9621], ["Sc", 0.9141, 0.9575, 0.7492], ["O", 0.8428, 0.6672, 0.6301], ["La", 0.1636, 0.6536, 0.8757], ["N", 0.1271, 0.0389, 0.7431], ["O", 0.7401, 0.835, 0.7251], ["O", 0.5363, 0.8237, 0.8085], ["N", 0.3985, 0.1046, 0.9041], ["O", 0.4254, 0.2853, 0.7838], ["O", 0.9774, 0.4619, 0.8455], ["La", 0.696, 0.5101, 0.6631], ["Sc", 0.5138, 0.1266, 0.9403], ["O", 0.0713, 0.2205, 0.9129], ["N", 0.5034, 0.4262, 0.6322], ["N", 0.1415, 0.2871, 0.8454], ["La", 0.224, 0.8118, 0.9456], ["N", 0.6684, 0.1328, 0.9124], ["O", 0.5826, 0.6318, 0.6812], ["Sc", 0.429, 0.6117, 0.8005], ["N", 0.9797, 0.6383, 0.9044], ["La", 0.8884, 0.7676, 0.9296], ["O", 0.7356, 0.7893, 0.839], ["N", 0.4937, 0.7474, 0.6247], ["O", 0.4021, 0.9839, 0.7318], ["O", 0.8732, 0.2348, 0.9589], ["Sc", 0.6798, 0.1509, 0.6518], ["Sc", 0.1154, 0.4255, 0.8216], ["O", 0.9858, 0.4228, 0.787], ["O", 0.2247, 0.5103, 0.9016], ["La", 0.1117, 0.4051, 0.9444], ["O", 0.6989, 0.3962, 0.8155], ["O", 0.3468, 0.7961, 0.9127], ["O", 0.842, 0.1196, 0.8179], ["O", 0.9831, 0.6526, 0.6917], ["Sc", 0.2443, 0.0303, 0.8742], ["O", 0.6029, 0.6151, 0.782], ["La", 0.8095, 0.0469, 0.9247], ["O", 0.8461, 0.6037, 0.7782], ["N", 0.162, 0.0746, 0.6234], ["La", 0.3957, 0.1855, 0.7349], ["O", 0.1191, 0.7005, 0.7553], ["O", 0.1886, 0.0749, 0.8203], ["O", 0.3872, 0.2367, 0.8544], ["O", 0.0874, 0.9662, 0.905], ["O", 0.6774, 0.8452, 0.9554], ["O", 0.1594, 0.3619, 0.629], ["La", 0.5264, 0.9341, 0.7629], ["Sc", 0.3887, 0.8708, 0.6482], ["Sc", 0.8984, 0.5202, 0.8118], ["Sc", 0.8345, 0.5936, 0.8731], ["Sc", 0.0217, 0.1587, 0.6458], ["N", 0.834, 0.1337, 0.632], ["Sc", 0.2274, 0.3479, 0.8856], ["O", 0.826, 0.0422, 0.8737], ["Sc", 0.6243, 0.4439, 0.7778], ["N", 0.2263, 0.312, 0.9634], ["Sc", 0.5059, 0.3076, 0.888], ["O", 0.2433, 0.4243, 0.7897], ["O", 0.5303, 0.7944, 0.8741], ["O", 0.2777, 0.6726, 0.6721], ["La", 0.4719, 0.674, 0.9281], ["Sc", 0.5826, 0.6514, 0.8642], ["O", 0.0357, 0.2608, 0.681], ["N", 0.2874, 0.8867, 0.8607], ["La", 0.7129, 0.8761, 0.6735], ["La", 0.3619, 0.1753, 0.6536], ["O", 0.3206, 0.1248, 0.9604], ["Sc", 0.6675, 0.9337, 0.8421], ["La", 0.2369, 0.784, 0.7104], ["La", 0.5563, 0.6116, 0.7304], ["O", 0.4517, 0.5099, 0.8343], ["O", 0.3332, 0.2822, 0.6974], ["La", 0.5006, 0.1645, 0.8167], ["O", 0.2577, 0.631, 0.8236], ["N", 0.6176, 0.3305, 0.9574], ["La", 0.3786, 0.538, 0.6517], ["O", 0.2014, 0.7977, 0.6255], ["N", 0.6354, 0.446, 0.7349], ["Sc", 0.4343, 0.3615, 0.9495], ["N", 0.3709, 0.9502, 0.7934], ["O", 0.278, 0.9478, 0.6747], ["N", 0.4087, 0.3993, 0.9086], ["N", 0.5811, 0.0559, 0.8487], ["Sc", 0.4772, 0.97, 0.8865], ["O", 0.945, 0.9704, 0.6664], ["O", 0.5143, 0.5524, 0.9638], ["Sc", 0.7892, 0.7212, 0.8053], ["La", 0.8171, 0.411, 0.9322], ["Sc", 0.3757, 0.8436, 0.8266], ["La", 0.1244, 0.2605, 0.7223], ["Sc", 0.3031, 0.2979, 0.8206], ["O", 0.5755, 0.9727, 0.6744], ["La", 0.7994, 0.2375, 0.8651], ["O", 0.9975, 0.9842, 0.9602], ["O", 0.3893, 0.6694, 0.7565], ["O", 0.7195, 0.3895, 0.8841], ["Sc", 0.1757, 0.5511, 0.7612], ["Sc", 0.8498, 0.2116, 0.7816], ["O", 0.6609, 0.1717, 0.7752], ["La", 0.0498, 0.8418, 0.6535], ["O", 0.9157, 0.9027, 0.7896], ["O", 0.9108, 0.1344, 0.7506], ["N", 0.0899, 0.4694, 0.7232], ["O", 0.773, 0.3479, 0.669], ["La", 0.0283, 0.4604, 0.6729], ["N", 0.4948, 0.0776, 0.6285], ["O", 0.4487, 0.9541, 0.9636], ["La", 0.1454, 0.9062, 0.7822], ["N", 0.7136, 0.6534, 0.8954], ["O", 0.917, 0.6862, 0.8333], ["Sc", 0.156, 0.1191, 0.9365]]}, "structure_after_r2scan": {"lattice_angstrom": [[9.567, 5.524, 0.0], [-9.567, 5.524, 0.0], [0.0, 0.0, 47.614]], "sites_fractional": [["Ga", 0.0004, 0.4984, 0.5819], ["Ga", 0.1733, 0.8284, 0.5882], ["Ga", 0.0168, 0.0064, 0.5902], ["Ga", 0.1695, 0.3423, 0.5889], ["Ga", 0.3565, 0.6801, 0.5905], ["Ga", 0.307, 0.1527, 0.5888], ["Ga", 0.5022, 0.4866, 0.5935], ["Ga", 0.6412, 0.8218, 0.5928], ["Ga", 0.4982, 0.0151, 0.5901], ["Ga", 0.657, 0.3256, 0.5849], ["Ga", 0.8314, 0.6698, 0.5912], ["Ga", 0.8333, 0.1597, 0.5933], ["N", 0.1735, 0.6604, 0.5753], ["N", 0.3272, 0.9999, 0.5743], ["N", 0.161, 0.1766, 0.5725], ["N", 0.3427, 0.5048, 0.5771], ["N", 0.5012, 0.8509, 0.5735], ["N", 0.4886, 0.3198, 0.5753], ["N", 0.6619, 0.6626, 0.578], ["N", 0.8313, 0.9888, 0.5796], ["N", 0.6744, 0.1694, 0.5756], ["N", 0.8294, 0.4991, 0.577], ["N", 0.0029, 0.8306, 0.577], ["N", 0.9954, 0.329, 0.5758], ["Ga", 0.1704, 0.668, 0.5341], ["Ga", 0.3337, 0.0007, 0.5343], ["Ga", 0.1662, 0.1677, 0.5333], ["Ga", 0.3352, 0.5009, 0.5358], ["Ga", 0.5007, 0.8359, 0.5342], ["Ga", 0.4966, 0.332, 0.5345], ["Ga", 0.665, 0.6665, 0.5364], ["Ga", 0.8325, 0.9971, 0.537], ["Ga", 0.6678, 0.1651, 0.5347], ["Ga", 0.8317, 0.5008, 0.534], ["Ga", 0.0004, 0.8337, 0.5355], ["Ga", 0.9992, 0.3297, 0.5345], ["N", 0.0, 0.5, 0.5213], ["N", 0.1667, 0.8333, 0.5213], ["N", 0.0, 0.0, 0.5213], ["N", 0.1667, 0.3333, 0.5213], ["N", 0.3333, 0.6667, 0.5213], ["N", 0.3333, 0.1667, 0.5213], ["N", 0.5, 0.5, 0.5213], ["N", 0.6667, 0.8333, 0.5213], ["N", 0.5, 0.0, 0.5213], ["N", 0.6667, 0.3333, 0.5213], ["N", 0.8333, 0.6667, 0.5213], ["N", 0.8333, 0.1667, 0.5213], ["Ga", 0.0, 0.5, 0.4802], ["Ga", 0.1667, 0.8333, 0.4802], ["Ga", 0.0, 0.0, 0.4802], ["Ga", 0.1667, 0.3333, 0.4802], ["Ga", 0.3333, 0.6667, 0.4802], ["Ga", 0.3333, 0.1667, 0.4802], ["Ga", 0.5, 0.5, 0.4802], ["Ga", 0.6667, 0.8333, 0.4802], ["Ga", 0.5, 0.0, 0.4802], ["Ga", 0.6667, 0.3333, 0.4802], ["Ga", 0.8333, 0.6667, 0.4802], ["Ga", 0.8333, 0.1667, 0.4802], ["N", 0.1667, 0.6667, 0.4667], ["N", 0.3333, 1.0, 0.4667], ["N", 0.1667, 0.1667, 0.4667], ["N", 0.3333, 0.5, 0.4667], ["N", 0.5, 0.8333, 0.4667], ["N", 0.5, 0.3333, 0.4667], ["N", 0.6667, 0.6667, 0.4667], ["N", 0.8333, 1.0, 0.4667], ["N", 0.6667, 0.1667, 0.4667], ["N", 0.8333, 0.5, 0.4667], ["N", 0.0, 0.8333, 0.4667], ["N", 1.0, 0.3333, 0.4667], ["Ga", 0.1667, 0.6667, 0.4256], ["Ga", 0.3333, 1.0, 0.4256], ["Ga", 0.1667, 0.1667, 0.4256], ["Ga", 0.3333, 0.5, 0.4256], ["Ga", 0.5, 0.8333, 0.4256], ["Ga", 0.5, 0.3333, 0.4256], ["Ga", 0.6667, 0.6667, 0.4256], ["Ga", 0.8333, 1.0, 0.4256], ["Ga", 0.6667, 0.1667, 0.4256], ["Ga", 0.8333, 0.5, 0.4256], ["Ga", 0.0, 0.8333, 0.4256], ["Ga", 1.0, 0.3333, 0.4256], ["N", 0.0, 0.5, 0.4122], ["N", 0.1667, 0.8333, 0.4122], ["N", 0.0, 0.0, 0.4122], ["N", 0.1667, 0.3333, 0.4122], ["N", 0.3333, 0.6667, 0.4122], ["N", 0.3333, 0.1667, 0.4122], ["N", 0.5, 0.5, 0.4122], ["N", 0.6667, 0.8333, 0.4122], ["N", 0.5, 0.0, 0.4122], ["N", 0.6667, 0.3333, 0.4122], ["N", 0.8333, 0.6667, 0.4122], ["N", 0.8333, 0.1667, 0.4122], ["Ga", 0.0, 0.5, 0.3711], ["Ga", 0.1667, 0.8333, 0.3711], ["Ga", 0.0, 0.0, 0.3711], ["Ga", 0.1667, 0.3333, 0.3711], ["Ga", 0.3333, 0.6667, 0.3711], ["Ga", 0.3333, 0.1667, 0.3711], ["Ga", 0.5, 0.5, 0.3711], ["Ga", 0.6667, 0.8333, 0.3711], ["Ga", 0.5, 0.0, 0.3711], ["Ga", 0.6667, 0.3333, 0.3711], ["Ga", 0.8333, 0.6667, 0.3711], ["Ga", 0.8333, 0.1667, 0.3711], ["N", 0.1667, 0.6667, 0.3576], ["N", 0.3333, 1.0, 0.3576], ["N", 0.1667, 0.1667, 0.3576], ["N", 0.3333, 0.5, 0.3576], ["N", 0.5, 0.8333, 0.3576], ["N", 0.5, 0.3333, 0.3576], ["N", 0.6667, 0.6667, 0.3576], ["N", 0.8333, 1.0, 0.3576], ["N", 0.6667, 0.1667, 0.3576], ["N", 0.8333, 0.5, 0.3576], ["N", 0.0, 0.8333, 0.3576], ["N", 1.0, 0.3333, 0.3576], ["H", 0.3333, 1.0, 0.3362], ["H", 0.1667, 0.1667, 0.3362], ["H", 0.3333, 0.5, 0.3362], ["H", 0.5, 0.8333, 0.3362], ["H", 0.6667, 0.6667, 0.3362], ["H", 0.6667, 0.1667, 0.3362], ["H", 0.8333, 0.5, 0.3362], ["H", 0.0, 0.8333, 0.3362], ["H", 1.0, 0.3333, 0.3362], ["Ga", 0.9945, 0.5177, 0.999], ["Ga", 0.1607, 0.8312, 0.0084], ["Ga", 0.9953, 0.0002, 0.0008], ["Ga", 0.1803, 0.3304, 0.0005], ["Ga", 0.3291, 0.6597, 0.9991], ["Ga", 0.3268, 0.1581, 0.0009], ["Ga", 0.5076, 0.5138, 0.0022], ["Ga", 0.6725, 0.8355, 0.9946], ["Ga", 0.4962, 0.9879, 0.0008], ["Ga", 0.6553, 0.3288, 0.9975], ["Ga", 0.8465, 0.6567, 0.0007], ["Ga", 0.8414, 0.18, 0.9963], ["N", 0.1684, 0.6679, 0.0149], ["N", 0.3334, 0.9965, 0.0151], ["N", 0.163, 0.1584, 0.0153], ["N", 0.3369, 0.5027, 0.015], ["N", 0.5022, 0.8236, 0.0122], ["N", 0.4923, 0.3331, 0.0129], ["N", 0.6835, 0.6762, 0.0122], ["N", 0.8305, 0.0068, 0.0114], ["N", 0.6645, 0.1635, 0.0111], ["N", 0.8202, 0.4837, 0.0158], ["N", 0.9965, 0.8353, 0.0154], ["N", 0.0101, 0.3465, 0.0107], ["Ga", 0.1672, 0.6645, 0.0556], ["Ga", 0.3351, 0.0014, 0.0558], ["Ga", 0.1662, 0.1657, 0.0553], ["Ga", 0.3334, 0.5003, 0.055], ["Ga", 0.5009, 0.8311, 0.0535], ["Ga", 0.4998, 0.3338, 0.054], ["Ga", 0.6699, 0.6697, 0.0537], ["Ga", 0.8314, 0.001, 0.0531], ["Ga", 0.6677, 0.1675, 0.053], ["Ga", 0.8312, 0.4973, 0.0554], ["Ga", 0.9976, 0.834, 0.056], ["Ga", 0.0013, 0.3353, 0.0528], ["N", 0.0, 0.5, 0.068], ["N", 0.1667, 0.8333, 0.068], ["N", 0.0, 0.0, 0.068], ["N", 0.1667, 0.3333, 0.068], ["N", 0.3333, 0.6667, 0.068], ["N", 0.3333, 0.1667, 0.068], ["N", 0.5, 0.5, 0.068], ["N", 0.6667, 0.8333, 0.068], ["N", 0.5, 0.0, 0.068], ["N", 0.6667, 0.3333, 0.068], ["N", 0.8333, 0.6667, 0.068], ["N", 0.8333, 0.1667, 0.068], ["Ga", 0.0, 0.5, 0.1091], ["Ga", 0.1667, 0.8333, 0.1091], ["Ga", 0.0, 0.0, 0.1091], ["Ga", 0.1667, 0.3333, 0.1091], ["Ga", 0.3333, 0.6667, 0.1091], ["Ga", 0.3333, 0.1667, 0.1091], ["Ga", 0.5, 0.5, 0.1091], ["Ga", 0.6667, 0.8333, 0.1091], ["Ga", 0.5, 0.0, 0.1091], ["Ga", 0.6667, 0.3333, 0.1091], ["Ga", 0.8333, 0.6667, 0.1091], ["Ga", 0.8333, 0.1667, 0.1091], ["N", 0.1667, 0.6667, 0.1225], ["N", 0.3333, 1.0, 0.1225], ["N", 0.1667, 0.1667, 0.1225], ["N", 0.3333, 0.5, 0.1225], ["N", 0.5, 0.8333, 0.1225], ["N", 0.5, 0.3333, 0.1225], ["N", 0.6667, 0.6667, 0.1225], ["N", 0.8333, 1.0, 0.1225], ["N", 0.6667, 0.1667, 0.1225], ["N", 0.8333, 0.5, 0.1225], ["N", 0.0, 0.8333, 0.1225], ["N", 1.0, 0.3333, 0.1225], ["Ga", 0.1667, 0.6667, 0.1636], ["Ga", 0.3333, 1.0, 0.1636], ["Ga", 0.1667, 0.1667, 0.1636], ["Ga", 0.3333, 0.5, 0.1636], ["Ga", 0.5, 0.8333, 0.1636], ["Ga", 0.5, 0.3333, 0.1636], ["Ga", 0.6667, 0.6667, 0.1636], ["Ga", 0.8333, 1.0, 0.1636], ["Ga", 0.6667, 0.1667, 0.1636], ["Ga", 0.8333, 0.5, 0.1636], ["Ga", 0.0, 0.8333, 0.1636], ["Ga", 1.0, 0.3333, 0.1636], ["N", 0.0, 0.5, 0.1771], ["N", 0.1667, 0.8333, 0.1771], ["N", 0.0, 0.0, 0.1771], ["N", 0.1667, 0.3333, 0.1771], ["N", 0.3333, 0.6667, 0.1771], ["N", 0.3333, 0.1667, 0.1771], ["N", 0.5, 0.5, 0.1771], ["N", 0.6667, 0.8333, 0.1771], ["N", 0.5, 0.0, 0.1771], ["N", 0.6667, 0.3333, 0.1771], ["N", 0.8333, 0.6667, 0.1771], ["N", 0.8333, 0.1667, 0.1771], ["Ga", 0.0, 0.5, 0.2182], ["Ga", 0.1667, 0.8333, 0.2182], ["Ga", 0.0, 0.0, 0.2182], ["Ga", 0.1667, 0.3333, 0.2182], ["Ga", 0.3333, 0.6667, 0.2182], ["Ga", 0.3333, 0.1667, 0.2182], ["Ga", 0.5, 0.5, 0.2182], ["Ga", 0.6667, 0.8333, 0.2182], ["Ga", 0.5, 0.0, 0.2182], ["Ga", 0.6667, 0.3333, 0.2182], ["Ga", 0.8333, 0.6667, 0.2182], ["Ga", 0.8333, 0.1667, 0.2182], ["N", 0.1667, 0.6667, 0.2316], ["N", 0.3333, 1.0, 0.2316], ["N", 0.1667, 0.1667, 0.2316], ["N", 0.3333, 0.5, 0.2316], ["N", 0.5, 0.8333, 0.2316], ["N", 0.5, 0.3333, 0.2316], ["N", 0.6667, 0.6667, 0.2316], ["N", 0.8333, 1.0, 0.2316], ["N", 0.6667, 0.1667, 0.2316], ["N", 0.8333, 0.5, 0.2316], ["N", 0.0, 0.8333, 0.2316], ["N", 1.0, 0.3333, 0.2316], ["H", 0.3333, 1.0, 0.2531], ["H", 0.1667, 0.1667, 0.2531], ["H", 0.3333, 0.5, 0.2531], ["H", 0.5, 0.8333, 0.2531], ["H", 0.6667, 0.6667, 0.2531], ["H", 0.6667, 0.1667, 0.2531], ["H", 0.8333, 0.5, 0.2531], ["H", 0.0, 0.8333, 0.2531], ["H", 1.0, 0.3333, 0.2531], ["N", 0.9604, 0.6358, 0.9694], ["La", 0.897, 0.5438, 0.7343], ["La", 0.988, 0.0624, 0.8311], ["O", 0.2793, 0.6265, 0.9613], ["Sc", 0.9008, 0.9701, 0.7471], ["O", 0.8436, 0.6635, 0.6299], ["La", 0.1666, 0.6354, 0.8753], ["N", 0.0969, 0.038, 0.7346], ["O", 0.7211, 0.8483, 0.7241], ["O", 0.5342, 0.8346, 0.8066], ["N", 0.3911, 0.077, 0.9072], ["O", 0.4326, 0.2923, 0.7773], ["O", 0.9778, 0.466, 0.844], ["La", 0.6941, 0.5105, 0.6639], ["Sc", 0.52, 0.1184, 0.9415], ["O", 0.0854, 0.199, 0.9099], ["N", 0.5058, 0.4279, 0.6314], ["N", 0.1462, 0.3029, 0.8408], ["La", 0.2224, 0.8096, 0.941], ["N", 0.6742, 0.1363, 0.911], ["O", 0.5823, 0.6345, 0.6808], ["Sc", 0.4343, 0.6277, 0.7988], ["N", 0.981, 0.6143, 0.905], ["La", 0.8732, 0.7607, 0.9361], ["O", 0.7484, 0.8199, 0.8351], ["N", 0.4911, 0.7455, 0.6244], ["O", 0.3777, 0.978, 0.7351], ["O", 0.8778, 0.2283, 0.9577], ["Sc", 0.6761, 0.151, 0.652], ["Sc", 0.1127, 0.4375, 0.8186], ["O", 0.9866, 0.438, 0.7848], ["O", 0.2417, 0.4971, 0.8985], ["La", 0.1191, 0.3963, 0.9408], ["O", 0.6956, 0.3642, 0.8115], ["O", 0.3555, 0.7824, 0.9113], ["O", 0.8258, 0.1262, 0.8115], ["O", 0.9841, 0.6532, 0.6895], ["Sc", 0.2252, 0.0036, 0.8814], ["O", 0.6067, 0.6253, 0.7808], ["La", 0.8098, 0.0405, 0.9195], ["O", 0.8461, 0.6072, 0.7795], ["N", 0.1629, 0.0764, 0.623], ["La", 0.4732, 0.2201, 0.7311], ["O", 0.1209, 0.7114, 0.7537], ["O", 0.1995, 0.1112, 0.8094], ["O", 0.3315, 0.2063, 0.8621], ["O", 0.0935, 0.9287, 0.9157], ["O", 0.6839, 0.8401, 0.9549], ["O", 0.163, 0.3611, 0.6273], ["La", 0.525, 0.9458, 0.7634], ["Sc", 0.3869, 0.8667, 0.6472], ["Sc", 0.8871, 0.5186, 0.8124], ["Sc", 0.8325, 0.5998, 0.8767], ["Sc", 0.0272, 0.1609, 0.6456], ["N", 0.8415, 0.152, 0.6329], ["Sc", 0.2405, 0.3294, 0.882], ["O", 0.8327, 0.0659, 0.8687], ["Sc", 0.6312, 0.4523, 0.7774], ["N", 0.2261, 0.3081, 0.9633], ["Sc", 0.4911, 0.2815, 0.8898], ["O", 0.2482, 0.436, 0.7863], ["O", 0.5382, 0.8079, 0.8702], ["O", 0.2776, 0.6688, 0.6702], ["La", 0.4775, 0.6588, 0.9264], ["Sc", 0.605, 0.6767, 0.8607], ["O", 0.0793, 0.2731, 0.6806], ["N", 0.2739, 0.8756, 0.8617], ["La", 0.7071, 0.8758, 0.6732], ["La", 0.3627, 0.1736, 0.6535], ["O", 0.3271, 0.1263, 0.9621], ["Sc", 0.6708, 0.9542, 0.8381], ["La", 0.2422, 0.781, 0.709], ["La", 0.5524, 0.6187, 0.7301], ["O", 0.4665, 0.5184, 0.8314], ["O", 0.3797, 0.3026, 0.6958], ["La", 0.4592, 0.1661, 0.8198], ["O", 0.2634, 0.6368, 0.8222], ["N", 0.6229, 0.3257, 0.9578], ["La", 0.374, 0.5288, 0.6523], ["O", 0.2011, 0.7989, 0.6247], ["N", 0.6512, 0.4675, 0.7342], ["Sc", 0.4398, 0.3537, 0.951], ["N", 0.3717, 0.9652, 0.7948], ["O", 0.2813, 0.9461, 0.6732], ["N", 0.4148, 0.3856, 0.9105], ["N", 0.5651, 0.06, 0.8472], ["Sc", 0.4755, 0.9597, 0.8856], ["O", 0.9336, 0.9645, 0.6624], ["O", 0.5214, 0.5478, 0.964], ["Sc", 0.7942, 0.7331, 0.8032], ["La", 0.8191, 0.3999, 0.9315], ["Sc", 0.3722, 0.8504, 0.8267], ["La", 0.1535, 0.2638, 0.7244], ["Sc", 0.3003, 0.3217, 0.8132], ["O", 0.5687, 0.9733, 0.6743], ["La", 0.7842, 0.2482, 0.8614], ["O", 0.9902, 0.9854, 0.9621], ["O", 0.3917, 0.6833, 0.7552], ["O", 0.7027, 0.394, 0.8833], ["Sc", 0.1755, 0.5601, 0.7597], ["Sc", 0.8418, 0.2329, 0.7762], ["O", 0.6625, 0.1955, 0.7596], ["La", 0.0481, 0.8391, 0.6537], ["O", 0.9287, 0.9104, 0.7861], ["O", 0.9246, 0.1583, 0.75], ["N", 0.0922, 0.48, 0.722], ["O", 0.7571, 0.3391, 0.6717], ["La", 0.0254, 0.4508, 0.6745], ["N", 0.4973, 0.0787, 0.6274], ["O", 0.4491, 0.9465, 0.9637], ["La", 0.1669, 0.9403, 0.7724], ["N", 0.7222, 0.686, 0.8963], ["O", 0.8695, 0.661, 0.8356], ["Sc", 0.1566, 0.1108, 0.9398]]}, "definitions": "The barrier for holes is the channel's valence edge less the insulator's, and that for electrons is the insulator's conduction edge less the channel's. By our own rule, the glass's valence edge passes over one filled level for every 20 anions, which in oxides usually puts it 0.2 to 0.7 eV under the highest, and with nitrogen can put it further. Its conduction edge passes over up to as many empty levels that are spread over fewer than ten atoms.", "run_times": ["r²SCAN and HSE06 on the channel's crystal (4 atoms): 11 s on 16 vCPUs (Intel Xeon).", "melt, quench and vibrations of the glass with PET-MAD, 6 runs (97 atoms): 1,672 to 2,139 s each on 4 vCPUs (AMD EPYC).", "r²SCAN relaxation of the glass in the DFT code, 6 runs (97 atoms): 268 to 889 s each on 16 vCPUs (AMD EPYC).", "levels of the glass in the DFT code, once with HSE06 and twice with dielectric-dependent PBE0, 6 runs (97 atoms): 283 to 752 s each on 16 vCPUs (AMD EPYC).", "melt and quench of the insulator on the channel with PET-MAD, 10 runs (282 atoms): 1,044 to 1,842 s each on 16 vCPUs (AMD EPYC, Intel Xeon).", "r²SCAN relaxation of the stack in the DFT code, 10 runs (372 atoms): 539 to 1,372 s each on 16 vCPUs (AMD EPYC, Intel Xeon)."]}